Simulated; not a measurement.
{"formula": "FeH10C8O12", "space_group": "P-1", "property": "lattice thermal conductivity", "of": {"temperature_K": 300}, "method": {"name": "harmonic phonons by finite displacements in r²SCAN+U+rVV10", "program": "Our DFT code for the forces and phonopy 4.13 for the interpolation, with our own scripts for the force constants and sums", "known_error": "In our tests of r²SCAN, 11 of 136 crystals with a measured structure had an imaginary mode, and in 7 crystals whose lowest mode was at 20i to 73i cm⁻¹, VASP's lay within 9 cm⁻¹ of it."}, "notes": ["The remaining notes are on the crystal's structure and ground state.", "In our tests on oxides, the gap in r²SCAN with a U missed measured ones by 0.5 eV on average, and was about as often too wide as too narrow.", "r²SCAN+U+rVV10 can choose the wrong magnetic order, or give one to a crystal that really has none."], "caution": "Some of these results are doubtful; see the notes after them.", "values": {"conductivity_W_per_m_K": null}, "structure": {"cell": {"a": 5.064, "b": 7.255, "c": 8.744, "alpha": 65.12, "beta": 76.65, "gamma": 75.45}, "sites": [["Fe", "1a", 0, 0, 0], ["H", "1b", 0, 0, 0.5], ["H", "1g", 0, 0.5, 0.5], ["H", "2i", 0.0998, 0.3822, 0.8551], ["H", "2i", 0.1837, 0.2981, 0.0358], ["H", "2i", 0.2339, 0.8301, 0.2807], ["H", "2i", 0.4635, 0.7833, 0.1375], ["C", "2i", 0.3287, 0.3173, 0.281], ["C", "2i", 0.365, 0.7973, 0.5667], ["C", "2i", 0.3693, 0.3327, 0.436], ["C", "2i", 0.3975, 0.818, 0.7201], ["O", "2i", 0.1408, 0.3794, 0.1929], ["O", "2i", 0.1829, 0.8749, 0.4664], ["O", "2i", 0.2024, 0.2607, 0.9362], ["O", "2i", 0.2269, 0.4152, 0.5374], ["O", "2i", 0.2648, 0.9172, 0.8067], ["O", "2i", 0.2624, 0.8084, 0.1744]], "relaxed_in": "r²SCAN+U+rVV10 (U = 2.5 eV on Fe)", "starting_structure": "a measured one from the Crystallography Open Database"}, "ground_state": {"method": "r²SCAN+U+rVV10", "program": "our DFT code", "energy_above_hull_meV_per_atom": 195, "magnetic_order": "ferromagnetic", "kind_of_order_is_decided_in_this_method": false}, "notes_on_the_results": {"notes": ["No conductivity was calculated, since the Boltzmann equation needs every phonon to be real.", "There are imaginary modes at 8 of the 8 wavevectors that were calculated. The lowest calculated mode is 719i cm⁻¹ at Γ. It has 84% of its kinetic energy on H and 11% on C. H moves furthest. So the crystal would distort at 0 K, unless zero-point motion prevents it. Heat can make such a structure stable, which harmonic phonons can't show.", "The remaining notes are on the crystal's structure and ground state.", "Its volume ends 5% smaller than in the measured structure from which it began. The calculation leaves out thermal and zero-point expansion.", "The magnetic order is undecided, since the lowest states are too close to rank with confidence."]}, "run_times": {"this_property": ["Our DFT code, r²SCAN+U+rVV10 single point, 442 runs (spin-polarised): from 23 s (31 atoms, 96 k-points) to 2.8 min (62 atoms, 48 k-points) on 16 vCPUs, summing to 9.1 h.", "Our DFT code, PBEsol+U single point, 2 runs (31 atoms, 45 k-points, spin-polarised): 10 to 11 s each on 16 vCPUs (AMD EPYC).", "Our DFT code, PBEsol+U search for the lowest filling of the orbitals (31 atoms, 12 k-points, spin-polarised, light settings): 13 s on 4 vCPUs (AMD EPYC).", "Our DFT code, PBEsol+U relaxation, 3 runs (31 atoms, spin-polarised): from 17 s (36 k-points, 3 steps) to 29 s (140 k-points, 2 steps) on 16 vCPUs (AMD EPYC), summing to 75 s.", "Our DFT code, PBEsol+U single point with band energies, 2 runs (31 atoms, 140 k-points, spin-polarised): 23 s (bands at 30 k-points) and 26 s (bands at 102 k-points) on 16 vCPUs (AMD EPYC).", "Our DFT code, PBEsol+U DFPT permittivity and Born charges with their ground state (31 atoms, 64 k-points, further k-points of its own for the field's response, spin-polarised): 2.4 min on 16 vCPUs (AMD EPYC).", "phonopy, phonon spectrum and thermal properties from given force constants (31 atoms): 22 s on 4 vCPUs (AMD EPYC).", "phonopy, phonon density of states from given force constants (31 atoms): 9 s on 4 vCPUs (AMD EPYC).", "Together these used 146 vCPU-hours."]}}